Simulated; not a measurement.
{"formula": "SrZn6", "space_group": "Pnma", "property": "electric field gradients and quadrupole couplings", "method": {"name": "r²SCAN", "program": "dft", "known_error": "In our tests on 74 crystals, 83 quadrupole couplings of various elements lay typically 10% from the measured ones, and within 25% four times in five, though small ones can be far off."}, "notes": ["The gradients are for atoms at rest. Vzz is the tensor's principal value of largest size. A coupling is the size of eQVzz/h, for the isotope's tabulated quadrupole moment Q (Stone, IAEA, INDC(NDS)-0833, 2021). A site's number counts its element's sites in the structure's order."], "caution": "Some of these results are doubtful; see the notes after them.", "structure": {"cell": {"a": 8.585, "b": 5.253, "c": 10.763}, "sites": [["Sr", "4c", 0.2373, 0.25, 0.0595], ["Zn", "4c", 0.0819, 0.25, 0.5203], ["Zn", "4c", 0.1875, 0.25, 0.7506], ["Zn", "4c", 0.3632, 0.25, 0.361], ["Zn", "4c", 0.4395, 0.25, 0.5986], ["Zn", "8d", 0.0674, 0.0108, 0.3108]], "relaxed_in": "r²SCAN", "starting_structure": "a calculated one from the Alexandria database"}, "values": {"sites": {"Sr": {"Vzz_1e21_V_per_m2": -1.25, "asymmetry": 0.61, "isotope": "87Sr", "quadrupole_coupling_size_MHz": 9.25, "highest_NQR_line_MHz": 1.49}, "Zn1": {"Vzz_1e21_V_per_m2": -4.07, "asymmetry": 1.0, "isotope": "67Zn", "quadrupole_coupling_size_MHz": 12.0, "highest_NQR_line_MHz": 3.18}, "Zn2": {"Vzz_1e21_V_per_m2": -2.03, "asymmetry": 0.5, "Vzz_axis": "at 36° to its shortest bond (to Zn)", "isotope": "67Zn", "quadrupole_coupling_size_MHz": 5.98, "highest_NQR_line_MHz": 1.72}, "Zn3": {"Vzz_1e21_V_per_m2": -2.21, "asymmetry": 0.16, "Vzz_axis": "towards a neighbouring Zn", "isotope": "67Zn", "quadrupole_coupling_size_MHz": 6.51, "highest_NQR_line_MHz": 1.94}, "Zn4": {"Vzz_1e21_V_per_m2": -5.32, "asymmetry": 0.9, "Vzz_axis": "towards a neighbouring Zn", "isotope": "67Zn", "quadrupole_coupling_size_MHz": 15.7, "highest_NQR_line_MHz": 4.22}, "Zn5": {"Vzz_1e21_V_per_m2": -1.35, "asymmetry": 0.9, "Vzz_axis": "at 69° to its shortest bond (to Zn)", "isotope": "67Zn", "quadrupole_coupling_size_MHz": 3.99, "highest_NQR_line_MHz": 1.07}}}, "ground_state": {"method": "r²SCAN", "program": "dft", "energy_above_hull_meV_per_atom": 66, "magnetic_order": "none"}, "notes_on_the_results": {"notes": ["At Zn2, a coarser mesh of k-points changes the gradient by 8%.", "At Zn5, a coarser mesh of k-points changes the gradient by 8%.", "At Sr, a coarser mesh of k-points may change the gradient by up to a quarter, or by 0.04 × 10²¹ V/m² where it is small.", "Where the asymmetry is near 1, Vzz's sign and axis say little."]}, "run_times": {"this_property": ["r²SCAN single point with electric field gradients, 2 runs (28 atoms): 26 s (108 k-points) and 36 s (200 k-points) on 16 vCPUs (Intel Xeon)."]}}